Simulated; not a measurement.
{"material": "Yb on In₂AsP(110)", "family": "semiconductors under one contact", "design": {"semiconductor": "In2AsP", "face": "(110)", "contact": "Yb"}, "name": "Yb on In₂AsP(110)", "semiconductor": "In2AsP", "semiconductor_face": "(110)", "contact": "Yb", "contact_structure": "fcc", "contact_space_group": "Fm-3m", "spin": "none, so any magnetic order is left out", "terminating_element": null, "segregated_element": null, "method": "Periodic cells of alternating semiconductor and contact, each with two interfaces and its own orientation of the contact, which takes the strain. The learned potential PET-MAD chose each cell's endings and arrangement. The DFT code then relaxed all but the semiconductor's middle in r²SCAN (PAW, 480 eV). A barrier joins r²SCAN's Fermi level to the bulk's HSE06 band edges through the electrostatic potential in that middle, with spin–orbit coupling in the valence edge. It and the interface energy are means of the cell's two interfaces. The interface energy is against the bulk semiconductor and the strained contact, whose strain energy is the learned potential's, at the chemical potentials given, which are in the middle of any range that is left free, and against the pure element for any added atoms. That with no reservoir has each cell at the potentials that favour it least, of those that the two crystals allow with the difference between the two mixed elements held as given. A relaxation has settled once its forces are under 0.12 eV/Å and the next step promises under 0.03 eV, or once they are under 0.35 eV/Å and two steps have gained under 0.03 eV.", "check_against_measurements": {"summary": "The calculated electron barriers were compared with 84 published values, for cleanly laid metals and a few silicides on 16 semiconductors, and their difference between two semiconductors under one contact was 0.42 eV off (root mean square), or 0.38 eV without two partly finished cases. Diamond, SiC, GaN and ZnO were then set aside, as their barriers had been 0.6 to 1.2 eV off in separate checks of changing the contact, and on the other eleven it was 0.30 eV off, against 0.58 eV for predicting none, with barriers that were 0.16 eV too low on average, and nearly 0.4 eV on ZnS, ZnTe and CdTe. The difference between two contacts on one III–V crystal was worse than predicting none, and so was that between two nitrides or other such compounds on Si or Ge. On Ge, counting a later comparison, six of the seven contacts that were calculated under 0.35 eV measure 0.49 to 0.60. The ordered alloys, InAs, GaSb, AlSb, AlP, BP, BAs, BeTe, CdSe, the polar faces of CdS, compound contacts on any of these but Si and Ge, hole barriers, interface energies and the effect of changing the face are unchecked.", "properties": {"electron barrier": {"bar": "missed, with an error in a change of 0.42 eV, against a bar of 0.40 and 1.50 for predicting no change, once two partly finished cases are counted", "least_change_taken_as_resolved": "0.45 eV"}}, "failed": {"a barrier's change between two contacts on one III–V crystal": "an error in a change of 0.22 eV, against a bar of 0.40 and 0.17 for predicting no change", "a barrier's change between two nitrides or other such compounds on Si or Ge": "an error in a change of 0.36 eV, against a bar of 0.40 and 0.26 for predicting no change"}}, "electron_barrier_eV": -0.36, "hole_barrier_eV": 1.11, "hse06_band_gap_eV": 0.75, "values_are": "means over the cells", "cells_without_a_result": 0, "barrier_standard_error_eV": 0.26, "barrier_standard_error_is": "from the difference between a cell's two interfaces", "chemical_potentials_against_the_elements_eV": {"In": -0.37, "As": -0.39, "P": -0.37, "Yb": 0.0}, "cells": [{"contact_face": "(110)", "contact_strains_percent": [-5.7, -5.8], "area_angstrom2": 51.0, "formula": "As16In26P14Yb23", "electron_barrier_eV": -0.36, "hole_barrier_eV": 1.11, "rough_electron_barriers_at_the_semiconductors_upper_and_lower_faces_from_the_field_in_its_middle_eV": [-0.09, -0.62], "k_mesh": [4, 4, 1], "largest_force_eV_per_angstrom": 0.093, "relaxation_settled": true, "thickest_mixed_layer_angstrom": 8.3, "contact_atoms": 23, "contact_atoms_over_3.6_angstrom_from_the_semiconductors": 0, "structure_from_the_learned_potential": {"lattice_angstrom": [[0.0, 6.001, 0.0], [-8.496, 0.0, 0.0], [1.901, -0.399, 44.79]], "species": ["In", "Yb", "In", "As", "Yb", "Yb", "As", "Yb", "Yb", "As", "Yb", "Yb", "P", "P", "In", "As", "As", "In", "In", "In", "In", "P", "P", "As", "As", "In", "In", "In", "P", "In", "P", "As", "As", "In", "In", "In", "P", "In", "P", "As", "As", "In", "In", "In", "P", "In", "P", "As", "In", "In", "As", "In", "P", "In", "P", "In", "In", "Yb", "Yb", "As", "Yb", "As", "As", "Yb", "Yb", "Yb", "Yb", "P", "In", "P", "Yb", "Yb", "Yb", "Yb", "Yb", "Yb", "Yb", "Yb", "Yb"], "cartesian_positions_angstrom": [[-6.617, 1.976, -19.895], [-4.685, 2.73, -17.3], [-7.826, 2.755, -17.242], [-1.937, 1.916, -16.555], [-1.889, 4.985, -16.22], [-6.666, 5.634, -16.153], [-4.324, 4.688, -14.571], [-0.047, 2.201, -14.048], [-4.097, 1.708, -13.903], [-0.03, 5.178, -13.874], [-6.124, 4.722, -12.24], [-2.402, 4.767, -12.201], [-6.299, 1.762, -11.837], [-2.134, 1.796, -11.776], [-8.469, 0.608, -11.27], [-4.248, 4.656, -9.749], [0.015, 4.522, -9.614], [-6.224, 2.913, -9.478], [-2.251, 2.946, -9.437], [-4.248, 6.004, -7.468], [0.011, 6.02, -7.435], [-6.365, 1.474, -7.418], [-2.119, 1.464, -7.409], [-4.248, 4.501, -5.309], [-8.496, 4.501, -5.309], [-6.372, 2.953, -5.309], [-2.124, 2.953, -5.309], [-4.248, 0.047, -3.186], [-6.372, 1.5, -3.186], [-8.496, 0.047, -3.186], [-2.124, 1.5, -3.186], [-4.248, 4.501, -1.062], [-8.496, 4.501, -1.062], [-6.372, 2.953, -1.062], [-2.124, 2.953, -1.062], [-4.248, 0.047, 1.062], [-6.372, 1.5, 1.062], [-8.496, 0.047, 1.062], [-2.124, 1.5, 1.062], [-4.248, 4.501, 3.186], [-8.496, 4.501, 3.186], [-6.372, 2.953, 3.186], [-2.124, 2.953, 3.186], [-4.248, 0.047, 5.309], [-6.372, 1.5, 5.309], [-8.496, 0.047, 5.309], [-2.124, 1.5, 5.309], [-8.489, 4.463, 7.444], [-2.153, 2.967, 7.387], [-6.367, 2.872, 7.473], [-4.277, 4.498, 7.46], [-0.084, 5.93, 9.595], [-6.35, 1.538, 9.704], [-4.157, 5.9, 9.665], [-2.16, 1.734, 9.609], [-2.034, 5.76, 11.851], [-6.44, 5.272, 11.756], [-4.274, 2.674, 11.725], [0.025, 2.736, 11.429], [-1.331, 4.036, 14.054], [-4.155, 5.856, 14.476], [-6.691, 1.138, 13.664], [-3.517, 2.797, 14.764], [-6.803, 3.79, 15.101], [-0.924, 1.127, 14.696], [-1.854, 4.383, 16.976], [-4.351, 2.011, 17.816], [-4.774, 5.133, 17.414], [-7.327, 6.974, 17.123], [-1.484, 3.894, 19.81], [-7.184, 4.126, 18.821], [-4.095, 4.983, 20.542], [-1.039, 7.04, 19.41], [-6.322, 7.805, 21.819], [-2.573, 2.123, 22.569], [-0.116, 4.859, 22.245], [-5.968, 4.627, 24.837], [-2.343, 5.118, 25.142], [0.242, 7.817, 25.196]]}, "structure_relaxed_in_r2scan": {"lattice_angstrom": [[0.0, 6.001, 0.0], [-8.496, 0.0, 0.0], [1.616, -0.367, 43.109]], "species": ["In", "Yb", "In", "As", "Yb", "Yb", "As", "Yb", "Yb", "As", "Yb", "Yb", "P", "P", "In", "As", "As", "In", "In", "In", "In", "P", "P", "As", "As", "In", "In", "In", "P", "In", "P", "As", "As", "In", "In", "In", "P", "In", "P", "As", "As", "In", "In", "In", "P", "In", "P", "As", "In", "In", "As", "In", "P", "In", "P", "In", "In", "Yb", "Yb", "As", "Yb", "As", "As", "Yb", "Yb", "Yb", "Yb", "P", "In", "P", "Yb", "Yb", "Yb", "Yb", "Yb", "Yb", "Yb", "Yb", "Yb"], "cartesian_positions_angstrom": [[-6.726, 1.54, -19.358], [-4.603, 2.998, -17.114], [-7.626, 2.799, -16.718], [-2.107, 1.911, -16.142], [-1.861, 4.992, -16.027], [-6.576, 5.735, -15.917], [-4.28, 4.766, -14.358], [-0.143, 2.148, -13.876], [-4.138, 1.762, -13.852], [-0.017, 5.103, -13.813], [-6.15, 4.738, -12.195], [-2.384, 4.787, -12.149], [-6.317, 1.788, -11.909], [-2.193, 1.801, -11.804], [-8.487, 0.585, -11.268], [-4.269, 4.659, -9.779], [-0.002, 4.485, -9.623], [-6.226, 2.871, -9.537], [-2.284, 2.921, -9.472], [-4.26, 5.988, -7.497], [0.002, 6.008, -7.463], [-6.373, 1.473, -7.42], [-2.133, 1.462, -7.407], [-4.248, 4.501, -5.309], [-8.496, 4.501, -5.309], [-6.372, 2.953, -5.309], [-2.124, 2.953, -5.309], [-4.248, 0.047, -3.186], [-6.372, 1.5, -3.186], [-8.496, 0.047, -3.186], [-2.124, 1.5, -3.186], [-4.248, 4.501, -1.062], [-8.496, 4.501, -1.062], [-6.372, 2.953, -1.062], [-2.124, 2.953, -1.062], [-4.248, 0.047, 1.062], [-6.372, 1.5, 1.062], [-8.496, 0.047, 1.062], [-2.124, 1.5, 1.062], [-4.248, 4.501, 3.186], [-8.496, 4.501, 3.186], [-6.372, 2.953, 3.186], [-2.124, 2.953, 3.186], [-4.248, 0.047, 5.309], [-6.372, 1.5, 5.309], [-8.496, 0.047, 5.309], [-2.124, 1.5, 5.309], [-8.474, 4.466, 7.422], [-2.134, 2.93, 7.465], [-6.34, 2.877, 7.511], [-4.245, 4.512, 7.48], [-0.015, 5.877, 9.633], [-6.366, 1.534, 9.713], [-4.101, 5.815, 9.792], [-2.102, 1.724, 9.72], [-1.749, 5.698, 11.992], [-6.408, 5.14, 11.903], [-4.295, 2.544, 11.514], [0.064, 2.611, 11.55], [-1.098, 4.012, 14.218], [-3.942, 5.277, 14.333], [-6.539, 1.102, 13.734], [-4.23, 2.236, 14.388], [-6.827, 3.843, 15.054], [-0.874, 1.09, 14.726], [-1.827, 4.061, 17.002], [-4.641, 1.711, 17.272], [-4.608, 4.775, 17.171], [-7.795, 7.605, 17.362], [-1.366, 4.028, 19.775], [-7.165, 4.636, 18.5], [-4.043, 4.964, 20.045], [-1.364, 7.115, 19.426], [-6.378, 7.861, 20.818], [-2.684, 2.479, 22.045], [0.118, 4.982, 21.874], [-5.56, 4.197, 23.674], [-2.382, 5.59, 24.157], [0.237, 7.973, 24.211]]}}], "run_times": ["structure search with the learned potential PET-MAD, 3 runs (79 to 105 atoms): 668 to 804 s each on 16 vCPUs (AMD EPYC).", "r²SCAN relaxation (79 atoms): 1,649 s on 16 vCPUs (Intel Xeon).", "r²SCAN single point (79 atoms): 777 s on 16 vCPUs (AMD EPYC)."]}